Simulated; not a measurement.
{"formula": "Ga3AlP4", "space_group": "I-42m", "property": "Pockels effect", "method": {"name": "r²SCAN perturbation theory for χ⁽²⁾, the Raman tensors, the Born charges and the vibrations at Γ, in a clamped cell at 0 K and at low optical frequency", "program": "The DFT code, with our own scripts for combining those by Veithen, Gonze and Ghosez's formula", "known_error": "In our tests on ten bulk crystals with gaps over 1.5 eV in r²SCAN, a main entry was typically 16% from the measured one and 0.6 to 1.3 times it, but three or four times off against films of AlN and GaN, and other entries were rougher."}, "notes": ["r is in Voigt's notation, with x, y and z along a, b and c. Symmetry gives the entries that aren't listed, and all change sign in the inverted crystal.", "Each largest value is over all polarisations of the light and directions of the field. The field's sense, which isn't given, is the one that makes r positive, and its parts' signs follow that.", "A field E changes the refractive index n by −n³rE/2.", "The remaining notes are on the crystal's structure and ground state.", "The gap in r²SCAN is typically 20 to 30% too narrow, by our tests."], "caution": "Some of these results are doubtful; see the notes after them.", "structure": {"cell": {"a": 5.459, "c": 10.918}, "sites": [["Ga", "2a", 0, 0, 0], ["Ga", "4d", 0, 0.5, 0.25], ["Al", "2b", 0, 0, 0.5], ["P", "8i", 0.2502, 0.2502, 0.375]], "relaxed_in": "r²SCAN", "starting_structure": "a calculated one from the Alexandria database"}, "values": {"largest_r_pm_per_V": 1.46, "largest_n3r_pm_per_V": 38.2, "largest_n3r_over_the_permittivity_along_the_field_pm_per_V": 3.5, "of_the_largest_r": {"light_polarised": "at θ = 55° from z and φ = 45° from x", "field": "at θ = 54° from z and φ = 45° from x", "electrons_part_pm_per_V": 2.03, "ions_part_pm_per_V": -0.58, "clamped_permittivity_along_the_field": 10.9, "vibrations_that_give_most": [{"frequency_cm-1": 353, "part_pm_per_V": -0.28, "kinetic_energy": "75% on P and 25% on Ga"}, {"frequency_cm-1": 369, "part_pm_per_V": -0.16, "kinetic_energy": "75% on P and 22% on Ga"}, {"frequency_cm-1": 429, "part_pm_per_V": -0.09, "kinetic_energy": "51% on Al and 48% on P"}]}, "r_pm_per_V": {"r63": 1.28, "r41": 1.26}, "electrons_parts_pm_per_V": {"r63": 1.76, "r41": 1.76}, "ions_parts_pm_per_V": {"r63": -0.49, "r41": -0.5}, "refractive_indices_for_light_polarised": {"across c": 2.969, "along c": 2.971}}, "ground_state": {"method": "r²SCAN", "program": "dft", "energy_above_hull_meV_per_atom": 3, "magnetic_order": "none"}, "notes_on_the_results": {"notes": ["The electrons' response keeps r²SCAN's own gap, which is about 1.9 eV on its k-mesh, though a mesh can miss the band edges. The cell is clamped, as above its acoustic resonances, so the part that a piezoelectric strain adds is left out.", "The product n³r is largest for about the same light and field as r.", "The ratio of n³r to the clamped permittivity along the field is largest for about the same light and field as r.", "The k-points, the basis and the real-space grids leave an error of up to about 5% of the largest entry of χ⁽²⁾ or of the Raman tensors. That is the program's own bound, whose part from the k-points was 2 to 25 times the true error in our tests."]}, "run_times": {"this_property": ["r²SCAN DFPT Raman tensors and χ⁽²⁾ with their ground state (8 atoms, 5×5×5 k-mesh, 640-point k-mesh for the field's response in a reduced basis): 12 min on 16 vCPUs (AMD EPYC).", "r²SCAN DFPT Γ-point phonons, permittivity and Born charges with their ground state (8 atoms, 5×5×5 k-mesh, 6×6×6 k-mesh for the field's response in a reduced basis): 2.1 min on 16 vCPUs (AMD EPYC).", "Together these used 3.8 vCPU-hours."]}}